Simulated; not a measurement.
{"formula": "SrAgScF6", "space_group": "P-31c", "property": "dielectric response", "method": {"name": "r²SCAN perturbation theory, at 0 K", "program": "dft"}, "notes": ["The indices and the reflectance, at normal incidence, hold well below the gap and above the vibrations, and the polarisability is by Clausius and Mossotti's relation. A single permittivity is a mean over directions, and the single index and the reflectance follow from the mean electronic permittivity. The principal indices are listed lowest first, and the birefringence is their spread.", "Tensors have x along a and y in the plane of a and b, and a Born tensor is that of the atom at its site's listed position, with a row for each direction of the field.", "The listed frequencies are harmonic, at Γ and transverse, with each degenerate set given once, and a negative one is imaginary. Stability away from Γ wasn't calculated.", "The remaining notes are on the crystal's structure and ground state.", "r²SCAN puts Cu's and Ag's filled d levels too high, so such a compound's gap is typically 1 to 2 eV too narrow, and can close."], "caution": "Some of these results are doubtful; see the notes after them.", "values": {"static_permittivity": null, "electronic_permittivity": 2.26, "ionic_permittivity": null, "refractive_index": 1.5, "principal_refractive_indices": [1.47, 1.519, 1.519], "birefringence": 0.049, "reflectance_below_the_gap": 0.04, "electronic_polarisability_Å3_per_formula_unit": 10.4, "static_permittivity_tensor": null, "electronic_permittivity_tensor": [[2.31, 0, 0], [0, 2.31, 0], [0, 0, 2.16]], "born_charges_e": [{"site": "Ag", "mean": 1.26, "tensor": [[1.41, 0, 0], [0, 1.41, 0], [0, 0, 0.98]]}, {"site": "Sr", "mean": 2.55, "tensor": [[2.51, -0.06, 0], [0.06, 2.51, 0], [0, 0, 2.62]]}, {"site": "Sc", "mean": 3.52, "tensor": [[3.73, 0, 0], [0, 3.73, 0], [0, 0, 3.1]]}, {"site": "F", "mean": -1.22, "tensor": [[-1.16, -0.19, 0.02], [-0.18, -1.39, -0.49], [0.06, -0.5, -1.12]]}], "infrared_active_frequencies_cm-1": [-9, 54, 82, 99, 132, 140, 200, 213, 225, 240, 272, 382, 430, 440], "permittivity_that_each_adds": null, "other_optical_frequencies_cm-1": [33, 68, 79, 82, 144, 146, 181, 198, 216, 220, 235, 242, 269, 281, 300, 388, 447, 502, 502, 530], "highest_polar_longitudinal_frequency_cm-1": 550}, "structure": {"cell": {"a": 5.817, "c": 10.055}, "sites": [["Ag", "2c", "1/3", "2/3", 0.25], ["Sr", "2b", 0, 0, 0], ["Sc", "2d", "2/3", "1/3", 0.25], ["F", "12i", 0.0562, 0.3716, 0.6358]], "relaxed_in": "r²SCAN", "starting_structure": "a calculated one from the Alexandria database"}, "ground_state": {"method": "r²SCAN", "program": "dft", "energy_above_hull_meV_per_atom": 60, "magnetic_order": "none"}, "notes_on_the_results": {"notes": ["The static permittivity is too unsure to count as a result. A polar vibration, at 9i cm⁻¹, is too near zero to tell whether the crystal would distort, since for such a vibration a real frequency under 24 cm⁻¹ can't be told from an imaginary one. From the electrons and the real vibrations alone, the static permittivity would be 7.86 in the plane of a and b and 6.12 along c, with a mean of 7.28. That leaves out a polar vibration that came out imaginary or at zero, so a real crystal's value may be far higher for a field along that vibration's dipole.", "The lowest optical vibration's kinetic energy is 51% F and 40% Ag, and the highest one's 60% F and 39% Sc.", "The structure's symmetry forbids piezoelectricity."], "on_the_method": {"known_error": "In our tests against measurements, in r²SCAN, electronic permittivities under 5, in transition metals' compounds, were typically 10% off (4 crystals)."}}, "run_times": {"this_property": ["r²SCAN DFPT Γ-point phonons, permittivity and Born charges with their ground state (18 atoms, 48 k-points, further k-points of its own for the field's response): 54 s on 16 vCPUs (Intel Xeon)."]}}